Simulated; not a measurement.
{"material": "Co(0001) on ZrO₂(101) (tetragonal zirconia structure)", "family": "metal films on oxides and halides", "design": {"metal": "Co(0001)", "substrate": "t-ZrO2(101)"}, "interface": "Co(0001) on ZrO₂(101) (tetragonal zirconia structure)", "metal_structure": "hcp", "model": "A clean film on a clean face, at 0 K. It is strained to a common cell with at least six of its atoms to a layer, and never to a smaller one or a multiple of that, even where the two lattices match, so it usually meets the face at many different sites. The work of adhesion is the work to part them, or twice the metal's surface energy if that is less. The contact angle follows from it by the Young–Dupré equation.", "method": "r²SCAN+rVV10 with PAW at 450 eV, in the DFT code. The learned potential PET-MAD searched for the face's reconstruction and the film's placing, and DFT relaxed the lowest that it found, with the ceramic's lower half held and the film's outer layers rigid. There is no dipole correction. Each material's crystal and surface energy, and an insulator's band edges, were calculated once beforehand, and aren't among this design's timed runs.", "check_against_measurements": {"summary": "The work of adhesion was compared with published wetting, mostly read at second hand (Harding 1970, Ogino 1973, Li 1992, Gladkikh 2015, and others). Nearly all is of liquid drops, whose works were divided by 0.78, the median ratio of the liquids' measured tensions to the calculated surface energies. On 46 pairs, changes were 0.73 J/m² off, against 0.84 for predicting none, but changes of substrate alone were no better than predicting none, and Fe, Co and Ni on silica came out about 1 J/m² too low. So the least change is supported only for a change of metal. A single contact angle, fitted to all pairs, does better, at 0.60. Pairs that reacted in the laboratory were left out, though some are allowed here, such as Ti on MgO. The angle was not scored, and the height and the barrier are unchecked. Three pairs that were found later, on Y₂O₃ and BaTiO₃, were missed by 0.4 to 0.6 J/m², and leave those figures nearly as they are. Only 16 of the listed crystals were compared, so the rest are unchecked, as are films of Sb, Bi and compounds.", "properties": {"work of adhesion": {"bar": "missed, with an error in a change of 0.73 J/m² where at most 0.45 was allowed, and 73% of signs right where 80% were needed", "least_change_taken_as_resolved": "0.8 J/m²"}}, "failed": {"a work of adhesion's change between two substrates": "an error in a change of 0.68 J/m², against a bar of 0.45 and 0.60 for predicting no change"}}, "warnings": ["The pair was screened for reactions by a potential with no spin, which can miss this metal's."], "work_of_adhesion_J_per_m2": 1.34, "work_to_part_J_per_m2": 1.34, "work_to_part_before_sides_relax_J_per_m2": 1.78, "work_to_part_by_PET_MAD_J_per_m2": 1.65, "contact_angle_degrees": 118, "metal_surface_energy_J_per_m2": 2.55, "ceramic_surface_energy_mean_of_both_faces_J_per_m2": 1.48, "first_layer_above_highest_ceramic_atom_angstrom": 1.75, "first_layer_to_nearest_ceramic_atom": {"Co–O": {"least_angstrom": 2.05, "mean_angstrom": 2.3}, "Co–Zr": {"least_angstrom": 2.65, "mean_angstrom": 3.05}}, "area_angstrom2": 45.4, "film_principal_strains": [-0.0128, -0.028], "angle_as_laid_between_film_shortest_in_plane_bond_and_face_shortest_repeat_degrees": 0.0, "k_mesh": [4, 4, 1], "electron_barrier_with_HSE06_edges_eV": 1.96, "ceramic_HSE06_gap_on_its_mesh_eV": 5.71, "barrier_range_over_the_middle_atoms_eV": 0.72, "barrier_definition": "The bulk's HSE06 conduction edge, lined up on the electrostatic potential at the slab's middle atoms, less the slab's r²SCAN+rVV10 Fermi level. The range is the span of those atoms' line-ups. That span is between single sites of a thin, relaxed slab, and isn't the mean's error. In 101 test designs the innermost atoms alone moved the mean by at most about 0.25 eV.", "bulk_HSE06_and_r2SCAN_edges_seconds_on_16_CPUs": 43, "structure_relaxed_by_PET_MAD": {"cell_angstrom": [[0.0, -7.187, 0.0], [6.321, -3.593, 0.0], [0.0, 0.0, 26.276]], "elements": ["O", "O", "O", "O", "Zr", "Zr", "Zr", "Zr", "O", "O", "O", "O", "O", "O", "O", "O", "Zr", "Zr", "Zr", "Zr", "O", "O", "O", "O", "O", "O", "O", "O", "Zr", "Zr", "Zr", "Zr", "O", "O", "O", "O", "Co", "Co", "Co", "Co", "Co", "Co", "Co", "Co", "Co", "Co", "Co", "Co", "Co", "Co", "Co", "Co", "Co", "Co", "Co", "Co", "Co", "Co", "Co", "Co", "Co", "Co", "Co", "Co", "Co", "Co", "Co", "Co", "Co", "Co", "Co", "Co"], "positions_angstrom": [[5.3, -5.202, 5.5], [5.3, -8.796, 5.5], [1.806, -7.143, 5.751], [1.806, -3.549, 5.751], [0.832, -5.314, 6.36], [0.832, -1.721, 6.36], [4.074, -7.261, 6.455], [4.074, -3.668, 6.455], [3.239, -5.397, 7.049], [3.239, -8.99, 7.049], [5.955, -7.078, 7.276], [5.955, -3.484, 7.276], [1.065, -5.293, 8.438], [1.065, -1.7, 8.438], [3.822, -7.187, 8.737], [3.822, -3.594, 8.737], [2.968, -5.39, 9.327], [2.968, -1.797, 9.327], [6.129, -7.187, 9.327], [6.129, -3.594, 9.327], [5.263, -5.375, 10.03], [5.221, -8.971, 9.776], [1.708, -7.182, 10.213], [1.701, -3.463, 10.22], [3.047, -5.345, 11.416], [3.181, -8.934, 11.539], [5.886, -7.28, 11.696], [5.891, -3.453, 11.695], [5.069, -5.367, 12.254], [5.026, -8.963, 12.522], [1.886, -7.152, 12.273], [1.886, -3.567, 12.278], [1.019, -5.357, 13.157], [0.883, -1.766, 12.677], [3.799, -6.975, 13.274], [3.806, -3.713, 13.265], [4.993, -6.58, 14.799], [2.907, -5.358, 15.023], [7.105, -7.783, 14.803], [4.99, -4.13, 14.794], [2.937, -2.962, 14.84], [7.117, -5.354, 14.612], [5.028, -8.949, 15.07], [2.937, -7.748, 14.843], [7.106, -10.115, 14.8], [6.413, -6.552, 16.673], [4.346, -5.354, 16.824], [2.18, -4.134, 16.825], [6.413, -4.16, 16.672], [4.292, -2.976, 16.882], [2.186, -1.763, 16.711], [6.432, -8.949, 16.883], [4.292, -7.735, 16.882], [2.177, -6.58, 16.828], [5.014, -6.553, 18.772], [2.907, -5.356, 18.772], [7.121, -7.751, 18.772], [5.014, -4.158, 18.772], [2.907, -2.96, 18.772], [7.121, -5.356, 18.772], [5.014, -8.949, 18.772], [2.907, -7.751, 18.772], [7.121, -10.147, 18.772], [6.418, -6.553, 20.776], [4.311, -5.356, 20.776], [2.204, -4.158, 20.776], [6.418, -4.158, 20.776], [4.311, -2.96, 20.776], [2.204, -1.762, 20.776], [6.418, -8.949, 20.776], [4.311, -7.751, 20.776], [2.204, -6.553, 20.776]]}, "structure_relaxed_by_DFT": {"cell_angstrom": [[0.0, -7.187, 0.0], [6.321, -3.593, 0.0], [0.0, 0.0, 26.276]], "elements": ["O", "O", "O", "O", "Zr", "Zr", "Zr", "Zr", "O", "O", "O", "O", "O", "O", "O", "O", "Zr", "Zr", "Zr", "Zr", "O", "O", "O", "O", "O", "O", "O", "O", "Zr", "Zr", "Zr", "Zr", "O", "O", "O", "O", "Co", "Co", "Co", "Co", "Co", "Co", "Co", "Co", "Co", "Co", "Co", "Co", "Co", "Co", "Co", "Co", "Co", "Co", "Co", "Co", "Co", "Co", "Co", "Co", "Co", "Co", "Co", "Co", "Co", "Co", "Co", "Co", "Co", "Co", "Co", "Co"], "positions_angstrom": [[5.3, -5.202, 5.5], [5.3, -8.796, 5.5], [1.806, -7.143, 5.751], [1.806, -3.549, 5.751], [0.832, -5.314, 6.36], [0.832, -1.721, 6.36], [4.074, -7.261, 6.455], [4.074, -3.668, 6.455], [3.239, -5.397, 7.049], [3.239, -8.99, 7.049], [5.955, -7.078, 7.276], [5.955, -3.484, 7.276], [1.065, -5.293, 8.438], [1.065, -1.7, 8.438], [3.822, -7.187, 8.737], [3.822, -3.594, 8.737], [2.968, -5.39, 9.327], [2.968, -1.797, 9.327], [6.129, -7.187, 9.327], [6.129, -3.594, 9.327], [5.266, -5.376, 10.006], [5.223, -8.971, 9.749], [1.71, -7.175, 10.208], [1.705, -3.482, 10.21], [3.078, -5.345, 11.387], [3.199, -8.944, 11.512], [5.863, -7.274, 11.68], [5.859, -3.462, 11.677], [5.058, -5.367, 12.23], [5.027, -8.962, 12.541], [1.893, -7.143, 12.254], [1.893, -3.574, 12.256], [1.038, -5.362, 13.072], [0.896, -1.765, 12.648], [3.774, -6.976, 13.249], [3.777, -3.728, 13.251], [4.984, -6.574, 14.97], [2.903, -5.355, 15.139], [7.105, -7.782, 15.005], [4.984, -4.135, 14.968], [2.937, -2.967, 14.999], [7.114, -5.355, 14.693], [5.024, -8.947, 15.187], [2.938, -7.742, 15.001], [7.105, -10.113, 15.002], [6.406, -6.538, 16.91], [4.312, -5.354, 16.983], [2.178, -4.143, 16.992], [6.406, -4.17, 16.911], [4.279, -2.97, 17.016], [2.162, -1.76, 16.925], [6.416, -8.948, 17.03], [4.279, -7.738, 17.017], [2.178, -6.564, 16.991], [5.015, -6.555, 19.061], [2.908, -5.357, 19.061], [7.122, -7.753, 19.061], [5.015, -4.159, 19.061], [2.908, -2.961, 19.061], [7.122, -5.357, 19.061], [5.015, -8.95, 19.061], [2.908, -7.753, 19.061], [7.122, -10.148, 19.061], [6.419, -6.555, 21.065], [4.312, -5.357, 21.065], [2.205, -4.159, 21.065], [6.419, -4.159, 21.065], [4.312, -2.961, 21.065], [2.205, -1.764, 21.065], [6.419, -8.95, 21.065], [4.312, -7.753, 21.065], [2.205, -6.555, 21.065]]}, "run_times": ["search of a film's placings with PET-MAD (72 atoms): 63 s on 16 vCPUs (Intel Xeon).", "r²SCAN+rVV10 relaxation of a slab, 5 runs (36 to 72 atoms): 40 to 559 s each on 16 vCPUs (AMD EPYC, Intel Xeon).", "r²SCAN+rVV10 levels of a slab (72 atoms): 133 s on 16 vCPUs (AMD EPYC)."]}